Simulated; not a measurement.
{"formula": "RbTaV2O8", "space_group": "Pnma", "property": "band gap under pressure", "method": {"name": "r²SCAN, from cells of slightly less and more volume with the shape and atoms relaxed, at 0 K", "program": "dft", "known_error": "In our tests of r²SCAN on nine mostly stiff crystals without moments, the gap's dE/d ln V was on average 1.0 eV from the measured one and its dE/dP 7 meV per GPa, though a soft crystal's error per GPa can be many times that."}, "notes": ["The slopes leave out spin–orbit coupling, which can change them.", "The remaining notes are on the crystal's structure and ground state.", "In a chromate or an alkali metal's vanadate, the gap in r²SCAN can be too wide, as four were by 15 to 23% in our tests."], "caution": "Some of these results are doubtful; see the notes after them.", "structure": {"cell": {"a": 14.904, "b": 5.595, "c": 9.088}, "sites": [["Rb", "4c", 0.1108, 0.25, 0.0562], ["Ta", "4c", 0.16, 0.25, 0.5033], ["V", "4c", 0.3362, 0.25, 0.2476], ["V", "4c", 0.4388, 0.25, 0.816], ["O", "4c", 0.0386, 0.25, 0.5866], ["O", "4c", 0.282, 0.25, 0.4193], ["O", "4c", 0.4427, 0.25, 0.2739], ["O", "4c", 0.4573, 0.25, 0.6405], ["O", "8d", 0.1241, 0.0035, 0.3601], ["O", "8d", 0.1957, 0.0014, 0.6469]], "relaxed_in": "r²SCAN", "starting_structure": "a calculated one from the Materials Project"}, "values": {"gap_slope_with_pressure_meV_per_GPa": 28.6, "gap_slope_with_log_volume_eV": -0.74, "least_direct_gap_slope_with_log_volume_eV": -0.75, "hydrostatic_bulk_modulus_GPa": 26.0}, "ground_state": {"method": "r²SCAN", "program": "dft", "energy_above_hull_meV_per_atom": 0, "band_gap_eV": 3.25, "band_gap_with_spin_orbit_eV": 3.24, "magnetic_order": "none"}, "notes_on_the_results": {"notes": ["With 2% less and more volume (steps of 0.02 in ln V), and the shape and atoms relaxed, the pressure changes by +0.57 and −0.47 GPa, which is a bulk modulus of 26.0 GPa. Each 1% of volume changes a by 0.59%, b by 0.08% and c by 0.34%.", "The r²SCAN gap changes by +14 meV when squeezed and by −16 meV when stretched, so dE/d ln V is −0.74 eV and dE/dP is 28.6 meV per GPa.", "The gap stays direct, so the least direct gap has nearly the same slope.", "A slope of under 1 eV in the volume is within the method's error, so even its sign is unsure."]}, "run_times": {"this_property": ["r²SCAN relaxation in a fixed cell, 6 runs (48 atoms, 60 k-points): from 36 s (4 steps) to 2.6 min (7 steps) on 16 vCPUs (Intel Xeon), summing to 7.7 min.", "r²SCAN single point with band energies, 3 runs (48 atoms, 12 k-points): from 14 s (bands at 28 k-points) to 23 s (bands at 27 k-points) on 16 vCPUs (Intel Xeon), summing to 55 s.", "Together these used 2.3 vCPU-hours."]}}